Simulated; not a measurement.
{"formula": "GeIrSe", "space_group": "P2_1", "property": "point defect", "of": {"defect": "P on Se's site", "site": ["Se", "2a", 0.3368, 0.2591, 0.9382]}, "method": {"name": "HSE06 supercell at one k-point, with the atoms held where r²SCAN left them after a search in PBEsol, and corrected for its size", "program": "VASP 6.6.1, with our DFT code for the band gap and the permittivities, and pydefect 0.10.1 for the correction"}, "notes": ["Charges from +1 to −1 were calculated, in a supercell of 72 atoms whose images lie 11.5 Å apart. There, at one mean-value k-point, away from Γ, VASP relaxed nine defect structures with PBEsol, and then, with r²SCAN, the best at each charge that the defect held. A relaxation stops, often at its first step in the second functional, once it is predicted to gain under 4 meV more in the first or 8 meV in the second, and that gain is counted. One that runs out of steps may have up to 50 meV left. The size correction (after Kumagai and Oba) uses a static permittivity of 24 to 25 by axis. Of two sites it is on the one that is lowest at a charge of −1, by 0.05 eV in PBEsol. Its other charges were started only there, and on another site its levels may differ.", "Only the nearest neighbours are listed, so longer bonds may be left out.", "The remaining notes are on the crystal's structure and ground state.", "With spin–orbit coupling a gap in r²SCAN is usually too narrow, so it needn't be nearer the real one than the gap without."], "caution": "Some of these results are doubtful; see the notes after them.", "values": {"host_band_gap_eV": 1.35, "stable_charges": [0, -1], "transition_levels": [{"charges": "0/-1", "above_valence_band_eV": null, "below_conduction_band_eV": null}]}, "structure": {"cell": {"a": 6.167, "b": 6.13, "c": 6.267, "beta": 113.92}, "sites": [["Ge", "2a", 0.1481, 0, 0.1285], ["Ge", "2a", 0.345, 0.494, 0.4279], ["Ir", "2a", 0.2708, 0.139, 0.5432], ["Ir", "2a", 0.2771, 0.64, 0.0442], ["Se", "2a", 0.1539, 0.7529, 0.6243], ["Se", "2a", 0.3368, 0.2591, 0.9382]], "relaxed_in": "r²SCAN", "starting_structure": "a calculated one from the Alexandria database"}, "ground_state": {"method": "r²SCAN", "program": "our DFT code", "energy_above_hull_meV_per_atom": 43, "magnetic_order": "none"}, "notes_on_the_results": {"notes": ["VASP then ran HSE06 on two of the defect's structures and on the perfect cell, with the atoms held. Those are the states that were stable in r²SCAN or might become so, and the hybrid hasn't tested any other charge. The valence-band top is the perfect cell's highest level, moved by r²SCAN's step from its k-point to the true top, and the gap of 1.4 eV is HSE06's by our DFT code. These values leave out spin–orbit coupling, which narrows the ground state's gap by 0.14 eV.", "A carrier is widely spread in the hybrid. In so small a cell its exchange with itself and the size correction then make its level too deep, so that isn't settled. In our tests such acceptors came out 0.15 to 0.35 eV deeper than measured.", "As the Fermi level rises through the gap, the defect's charge goes from 0 to −1. (0/−1) isn't settled, and came out 0.27 eV above the valence-band top and 1.08 eV below the conduction-band bottom. No positive state was found to be stable in the gap.", "Counting from the valence-band top, the study from r²SCAN's energies, in the same gap, has (0/−1) shallow, about 0.015 eV from the valence-band top by a hydrogen-like model.", "At a charge of −1, it has 3 Ir at 2.36 to 2.41 Å and 1 Ge at 2.43 Å, where Se had 3 Ir at 2.45 to 2.49 Å and 1 Ge at 2.53 Å. At a charge of 0, with one unpaired electron, it has 3 Ir at 2.36 to 2.41 Å and 1 Ge at 2.42 Å, where Se had 3 Ir at 2.45 to 2.49 Å and 1 Ge at 2.53 Å.", "At a charge of 0 a carrier has a wide orbital, which in so small a cell gains up to 0.10 eV too much by exchange with itself, so it may be bound that much less.", "The remaining notes are on the crystal's structure and ground state.", "The crystal lies 43 meV per atom above another structure of this formula, one built by analogy with a form of IrGeAs, in space group P2_1/c.", "At its size, the gap in r²SCAN is typically 20 to 40% too narrow, by our tests, and can be under half the real one."], "on_the_method": {"known_error": "Only two deep acceptors' levels were checked, which were 0.06 and 0.13 eV deeper than measured."}}, "run_times": {"this_property": ["Our DFT code, r²SCAN single point (12 atoms, 48 k-points): 11 s on 4 vCPUs (AMD EPYC).", "Our DFT code, HSE06 single point with band energies (12 atoms, 72 k-points, bands at 7 k-points): 3.8 min on 16 vCPUs (AMD EPYC).", "Our DFT code, r²SCAN single point with band energies (12 atoms, 96 k-points, bands at 4 k-points): 20 s on 4 vCPUs (AMD EPYC).", "Our DFT code, r²SCAN DFPT Γ-point phonons, permittivity and Born charges with their ground state (12 atoms, 5×5×5 k-mesh, further k-points of its own for the field's response): 2.1 min on 16 vCPUs (AMD EPYC).", "pydefect, finite-size charge corrections, 9 runs: 2 to 4 s each on 4 vCPUs (AMD EPYC), summing to 21 s.", "Its runs, timed or not, include those on the perfect crystal, and the semilocal search for the defect's structures."]}}